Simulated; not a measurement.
{"formula": "AlGeF5", "space_group": "Immm", "property": "effective masses", "method": {"name": "r²SCAN without spin–orbit coupling or phonons, as the bare bands' conductivity masses, averaged over each edge's carriers at 300 K", "program": "The DFT code and BoltzTraP2 26.3.1", "known_error": "We have no test on bands as narrow as its holes', whose masses depend strongly on the functional, and whose real carriers often hop as small polarons, while in our tests the electrons' masses of 12 semiconductors were 8% off HSE06's."}, "notes": ["A carrier's mass is the harmonic mean over directions.", "The distance to the next band is the least at one k-point, among the states within 0.1 eV of the edge.", "Values are capped at 50 mₑ. A heavier mass is only rough, and the interpolation's noise can make it far too light.", "Coordinates of k are in the reciprocal axes of the conventional cell.", "The remaining notes are on the crystal's structure and ground state.", "The gap of a halide in r²SCAN is typically 25 to 35% too narrow, by our tests."], "values": {"electron_mass_mₑ": 0.98, "electron_masses_by_direction_mₑ": {"along a": 0.61, "along b": 0.8, "along c": 6.2}, "electron_density_of_states_mass_mₑ": 2.0, "effective_density_of_conduction_states_at_300_K_per_cm3": 7.2e+19, "conduction_bottom_at": "zone-boundary point k = (0, 0.5, 0.5)", "distance_to_the_next_conduction_band_eV": 2.36, "hole_mass_mₑ": 3.3, "hole_masses_by_direction_mₑ": {"along a": 1.2, "along b": 20, "along c": "over 50"}, "hole_density_of_states_mass_mₑ": 11, "effective_density_of_valence_states_at_300_K_per_cm3": 8.7e+20, "valence_top_at": "zone-boundary point k = (0.5, 0.5, 0)", "distance_to_the_next_valence_band_eV": 2.03}, "structure": {"cell": {"a": 3.664, "b": 6.493, "c": 7.826}, "sites": [["Al", "2a", 0, 0, 0], ["Ge", "2c", 0.5, 0.5, 0], ["F", "2b", 0, 0.5, 0.5], ["F", "4g", 0, 0.2807, 0], ["F", "4i", 0, 0, 0.2274]], "relaxed_in": "r²SCAN", "starting_structure": "a calculated one from the Alexandria database"}, "ground_state": {"method": "r²SCAN", "program": "dft", "energy_above_hull_meV_per_atom": 133, "magnetic_order": "none"}, "notes_on_the_results": {"notes": ["Holes, whose edge lies at the zone-boundary point k = (0.5, 0.5, 0): 1.16 mₑ along a, 20.2 along b and 84 along c, with a harmonic mean of 3.25. Their density-of-states mass, with all bands and valleys, is 10.6 mₑ. At the edge's own wavevector, the next band lies 2.10 eV lower. Among the states within 0.1 eV of the edge, that vertical distance falls to about 2.03 eV."]}, "run_times": {"this_property": ["r²SCAN single point with band energies, 5 runs (7 atoms, 135 k-points): from 10 s (bands at 98 k-points) to 16 s (bands at 257 k-points) on 4 vCPUs (AMD EPYC), summing to 65 s.", "BoltzTraP2, band interpolation and Boltzmann transport (7 atoms, 2 bands, 595 irreducible k-points): 8 s on 4 vCPUs (Intel Xeon).", "Together these used 4.9 vCPU-minutes."]}}